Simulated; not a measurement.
{"formula": "TcHICl6", "space_group": "P1", "property": "electric field gradients and quadrupole couplings", "method": {"name": "r²SCAN+rVV10", "program": "dft", "known_error": "In our tests on 74 crystals, none a known magnet or with a U, 83 quadrupole couplings lay typically 10% from the measured ones, but small ones can be far off, and in four salts with nearly degenerate d orbitals Fe's Mössbauer splittings were mostly 1.6 to 3 times too large."}, "notes": ["The gradients are for atoms at rest. Vzz is the tensor's principal value of largest size. A coupling is the size of eQVzz/h, for the isotope's tabulated quadrupole moment Q (Stone, IAEA, INDC(NDS)-0833, 2021). A site's number counts its element's sites in the structure's order.", "Spin–orbit coupling is left out, which can move the gradients at and beside I. In our tests it moved some heavy elements' by next to nothing, and Bi's in Bi₂Se₃ by over half.", "The gradients are those of the magnetic state, whose order, uneven filling of the orbitals or slight distortion can give a site a gradient or an asymmetry that the structure's symmetry forbids. Where it makes a site's atoms differ, the largest is given. An NQR line leaves out the hyperfine field of that order, which would split it.", "Our tests had no ²H.", "The remaining notes are on the crystal's structure and ground state.", "Without a U, the gap in r²SCAN+rVV10 of a compound with moments on an open d shell can be several times too narrow.", "r²SCAN+rVV10 can choose the wrong magnetic order, or give one to a crystal that really has none."], "caution": "Some of these results are doubtful; see the notes after them.", "values": {"sites": {"Tc": {"Vzz_1e21_V_per_m2": 6.18, "asymmetry": 0.06, "isotope": "99Tc", "quadrupole_coupling_size_MHz": 19.3, "highest_NQR_line_MHz": 3.21}, "H": {"Vzz_1e21_V_per_m2": 1.04, "asymmetry": 0.16, "isotope": "2H", "quadrupole_coupling_size_MHz": 0.072, "highest_NQR_line_MHz": 0.057}, "I": {"Vzz_1e21_V_per_m2": 189, "asymmetry": 0.01, "isotope": "127I", "quadrupole_coupling_size_MHz": 3142, "highest_NQR_line_MHz": 943}, "Cl1": {"Vzz_1e21_V_per_m2": 15.9, "asymmetry": 0.14, "Vzz_axis": "towards a neighbouring Tc", "isotope": "35Cl", "quadrupole_coupling_size_MHz": 31.4, "highest_NQR_line_MHz": 15.8}, "Cl2": {"Vzz_1e21_V_per_m2": 15.9, "asymmetry": 0.14, "Vzz_axis": "towards a neighbouring Tc", "isotope": "35Cl", "quadrupole_coupling_size_MHz": 31.4, "highest_NQR_line_MHz": 15.7}, "Cl3": {"Vzz_1e21_V_per_m2": 14.4, "asymmetry": 0.88, "Vzz_axis": "at 74° to the line to its nearest atom, an H", "isotope": "35Cl", "quadrupole_coupling_size_MHz": 28.5, "highest_NQR_line_MHz": 16.0}, "Cl4": {"Vzz_1e21_V_per_m2": -19.5, "asymmetry": 0.84, "Vzz_axis": "at 90° to the line to its nearest atom, an H", "isotope": "35Cl", "quadrupole_coupling_size_MHz": 38.5, "highest_NQR_line_MHz": 21.4}, "Cl5": {"Vzz_1e21_V_per_m2": 17.9, "asymmetry": 0.96, "Vzz_axis": "at 48° to its shortest bond (to Tc)", "isotope": "35Cl", "quadrupole_coupling_size_MHz": 35.4, "highest_NQR_line_MHz": 20.2}, "Cl6": {"Vzz_1e21_V_per_m2": 17.7, "asymmetry": 0.96, "Vzz_axis": "at 48° to its shortest bond (to Tc)", "isotope": "35Cl", "quadrupole_coupling_size_MHz": 35.0, "highest_NQR_line_MHz": 20.0}}}, "structure": {"cell": {"a": 6.127, "b": 6.145, "c": 7.658, "alpha": 87.74, "beta": 84.48, "gamma": 59.97}, "sites": [["Tc", "1a", 0, 0, 0], ["H", "1a", 0.4982, 0.0185, 0.0273], ["I", "1a", 0.829, 0.3233, 0.5044], ["Cl", "1a", 0.0195, 0.7139, 0.8127], ["Cl", "1a", 0.2452, 0.7205, 0.1974], ["Cl", "1a", 0.336, 0.0162, 0.8433], ["Cl", "1a", 0.6249, 0.0199, 0.1694], ["Cl", "1a", 0.6918, 0.341, 0.8318], ["Cl", "1a", 0.9462, 0.3474, 0.1772]], "relaxed_in": "r²SCAN+rVV10", "starting_structure": "a calculated one from the Alexandria database"}, "ground_state": {"method": "r²SCAN+rVV10", "program": "dft", "energy_above_hull_meV_per_atom": 35, "magnetic_order": "antiferromagnetic"}, "notes_on_the_results": {"notes": ["By Löwdin's projections, Cl4's p orbital along the axis of Vzz holds 1.97 electrons, and the two across it 1.63 each on average; Cl5's p orbital along the axis of Vzz holds 1.56 electrons, and the two across it 1.86 each on average; Cl6's p orbital along the axis of Vzz holds 1.56 electrons, and the two across it 1.87 each on average. These counts move charge from anions to cations, so they compare only between sites with like neighbours, and to about 0.03 electron. In our tests such counts followed large changes of a gradient, but not always those of about 10%.", "Where the asymmetry is near 1, Vzz's sign and axis say little."]}, "run_times": {"this_property": ["r²SCAN+rVV10 single point with electric field gradients (18 atoms, 84 k-points, spin-polarised): 86 s on 16 vCPUs (Intel Xeon).", "r²SCAN+rVV10 single point (18 atoms, 84 k-points, spin-polarised): 66 s on 16 vCPUs (Intel Xeon).", "Together these used 41 vCPU-minutes."]}}